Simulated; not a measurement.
{"formula": "Sn4S5", "space_group": "I4/m", "property": "Mössbauer parameters", "of": {"nucleus": "119Sn"}, "method": {"name": "r²SCAN+rVV10", "program": "dft", "known_error": "In our tests its isomer shifts missed 27 measured ones by 0.12 mm/s on average, and its splittings were typically a quarter off, and too large for tin(II)."}, "notes": ["The parameters are for atoms at rest. Velocities are for the γ ray of 23.87 keV. The splitting has the sign of eQVzz, for the excited level's tabulated quadrupole moment Q of −132 mb (Stone, IAEA, INDC(NDS)-0833, 2021).", "The isomer shift is against CaSnO₃ or SnO₂, from the density at the nucleus by a straight line that is fitted to the measured shifts of 27 sites. How well it ranks similar crystals hasn't been tested.", "Spin–orbit coupling is left out, which can move the gradients at and beside Sn. In our tests it moved some heavy elements' by next to nothing, and Bi's in Bi₂Se₃ by over half."], "values": {"sites": {"Sn": {"isomer_shift_mm_per_s": 3.15, "quadrupole_splitting_mm_per_s": -0.28, "Vzz_1e21_V_per_m2": 3.18, "asymmetry": 0.62, "Vzz_axis": "along c (towards a neighbouring S)"}}}, "structure": {"cell": {"a": 8.82, "c": 5.563}, "sites": [["Sn", "8h", 0.0942, 0.2928, 0], ["S", "2a", 0, 0, 0], ["S", "8h", 0.191, 0.5992, 0]], "relaxed_in": "r²SCAN+rVV10", "starting_structure": "a calculated one from the Alexandria database"}, "ground_state": {"method": "r²SCAN+rVV10", "program": "dft", "energy_above_hull_meV_per_atom": 105, "magnetic_order": "none"}, "notes_on_the_results": {"notes": ["By Löwdin's projections, Sn's valence shell holds 1.70 s and 1.76 p electrons, of which the p orbital along the axis of Vzz holds 0.58 electrons, and the two across it 0.59 each on average. These counts move charge from anions to cations, so they compare only between sites with like neighbours, and to about 0.03 electron. In our tests an imbalance of under 0.2 electron followed the gradient poorly. In a few test crystals an s electron was worth about +3.6 mm/s of shift, and a p electron −0.4."]}, "run_times": {"this_property": ["r²SCAN+rVV10 single point with electric field gradients, 2 runs (9 atoms): 9 s (864 k-points) and 16 s (2,048 k-points) on 16 vCPUs (AMD EPYC).", "r²SCAN+rVV10 single point (9 atoms, 384 k-points): 10 s on 16 vCPUs (AMD EPYC).", "Together these used 9.3 vCPU-minutes."]}}